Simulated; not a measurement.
{"molecule": "HfCl2I", "what": "How dichloroiodohafnium ionises, takes up an electron and breaks into ions, in the gas", "formula": "Cl2HfI", "about": "Each species is calculated as one molecule in vacuum, in its lowest form found. Molecules are chosen to fill series, and some have never been made.", "series": ["The ions of MCl2I, in the gas", "The ions of HfCl2X, in the gas", "The ions of HfClₙI, in the gas", "The ions of HfCl₃₋ₙIₙ, in the gas", "Ions by the loss of Cl from MCl2I, in the gas", "Ions by the loss of Cl from HfCl2X, in the gas", "Ions by the loss of Cl from HfClₙI, in the gas", "Ions by the loss of I from MCl2I, in the gas", "Ions by the loss of X from HfCl2X, in the gas", "Ions by the loss of I from HfClₙI, in the gas"], "method": {"program": "PySCF 2.15.1, with density fitting. Our own code converges most of its orbitals, by direct minimisation, moves the atoms, and does some of its sums in a faster order.", "structures": "Relaxed in ωB97X-D3(BJ) and def2-TZVP (def2-SVP on C and H past 12 atoms), with core potentials beyond Kr, and with diffuse s and p functions for an anion. Differences of its forces gave the harmonic vibrations. Hirshfeld's charges and spins rest on spherical, spin-restricted Hartree–Fock atoms in their ground configurations, with fractional fillings.", "search": "A neutral's shapes, conformers and spins were searched with the learned potential OrbMol-v2, and then with DFT. Each ion was relaxed in its likely spins, first in def2-SVP, from the neutral's structure, from forms that the potential proposed and, with up to 8 atoms, from stretched and bent ones. It's the lowest form that any start reached, even if its bonds changed. Other isomers weren't searched for, and may lie lower.", "energies": "Differences of single points on those structures, with all electrons and scalar relativity (X2C), in x2c-TZVPPall with diffuse s, p and d functions (on H, x2c-TZVPall with a diffuse s). Each electronic state is the lowest found in ωB97X-D3(BJ), and the other methods start from it. Open shells are unrestricted, and so is a singlet where that was found to lower it. The main method is ωB97M-V, whose VV10 term is added after convergence, and B2GP-PLYP is a double hybrid. Each species has the spin that is lowest in ωB97M-V, unless all three other functionals put another lower. PBE0, and r²SCAN more so, tend to spread a hole or an extra electron too widely, which makes such ions too stable. An anion counts only if it holds its electron, in ωB97M-V and at its own structure, since the energy of one that doesn't depends on the basis.", "CCSD(T)": "On BHandHLYP's determinant of the same state, in x2c-QZVPPall with diffuse s to f functions (on H, x2c-TZVPPall with diffuse s and p). The empty orbitals are cut to the natural ones with fillings over about 10⁻⁴, and MP2 adds the rest. The valence is correlated, with the outer core of groups 1 to 12 and the filled d shell of groups 13 and 14. It isn't extrapolated to a complete basis.", "shared_terms": "Every method's value includes the same spin–orbit shift, from two-component X2C with Boettger's screening, in a split-valence basis, with 30% exact and 70% non-collinear Slater exchange, whose spin part is scaled where a transition metal's spin would otherwise change. In tests that scaling itself lowered a state by up to 0.14 eV (2% of an ionisation energy), and which states had it isn't recorded. The shift can also miss much of a degenerate level's lowering, which matters most in small radicals of heavy metals. Adiabatic values and thresholds are for 0 K, with the same unscaled zero-point energies. Vertical ones have none. An affinity is positive where the anion lies below the neutral.", "neutrals_whose_search_was_refined_in_PBE0-D3(BJ)_in_dft": ["HfCl2I", "HfCl2"]}, "checks_against_measurements": ["On 24 measured vertical ionisation energies of transition metals' compounds (d⁰ and d¹⁰ halides and oxides, metallocenes and two carbonyls), ωB97M-V is off by a mean of 0.22 eV (2.3%), which passes the limit of 5% that was set beforehand, as do its trends. It had no case like this one, so this counts as unchecked.", "On 23 measured adiabatic ionisation energies of transition metals' compounds (small oxides, carbonyls, Cp compounds and three monofluorides), ωB97M-V is off by a mean of 0.22 eV (2.9%), which passes the limit of 5% that was set beforehand, as do its trends. It had no case like this one, so this counts as unchecked.", "On 36 measured adiabatic electron affinities of transition metals' compounds (mostly oxides and carbonyls, with only two halides), ωB97M-V is off by a mean of 0.20 eV (9.8%), which passes the limit of 12% that was set beforehand, as do its trends. It had no case like this one, so this counts as unchecked.", "On 14 measured vertical detachment energies (two thirds of them of metal halides' closed-shell anions), ωB97M-V is off by a mean of 0.13 eV (2.7%), but that is too few to judge. It gave no value for 1 more. Its mean signed error is -2.0%, and its largest is 0.22 eV. Its differences between related molecules are 17% off, and 5 of the 5 that are clearly not zero have the right sign. The other methods' mean errors are PBE0-D3(BJ) 11.1% on 14, r²SCAN-D4 15.0% on 14, B2GP-PLYP-D3(BJ) 5.4% on 14, CCSD(T) 1.2% on 14.", "On 16 measured thresholds of dissociative ionisation (of halomethanes, three hydrides and three carbonyls), ωB97M-V is off by a mean of 0.25 eV (2.1%), which passes the limit of 3% that was set beforehand, as do its trends. It had no case like this one, so this counts as unchecked.", "Vertical affinities and the other thresholds have no check of their own."], "check_of_the_search": "120 of these molecules, of up to 25 atoms, were drawn at random and calculated again from other starts, with twice the search. Of 63 main-group ones, 59 kept their ionisation energies and adiabatic affinity within 0.05 eV (about 0.5% of an ionisation energy), and in 1 a value changed by over 0.2 eV or only one search found the ion. Of 57 with a transition metal, 54 kept their ionisation energies and adiabatic affinity within 0.05 eV (about 0.5% of an ionisation energy), and in none a value changed by over 0.2 eV or only one search found the ion.", "check_in_a_second_code": "Psi4 1.11 repeated ωB97M-V's single points for 56 small molecules drawn at random, from its own first guess and with no search for the electronic state. Of 99 adiabatic ionisation energies and affinities, 88 agree within 0.02 eV (about 0.2% of an ionisation energy, or 1% of an affinity), and 9 differ by over 0.1 eV. In 8 of those Psi4's total energies are the higher, as they would be if it stopped in a higher state. The median difference is 0.3 meV. ", "doubts": ["ωB97X-D3(BJ)'s bonds from iodine to heavy atoms are often 1 to 2% shorter than PBE0-D3(BJ)'s, and probably too short and stiff. We estimate that this lowers every method's vertical affinity and detachment energy by about 0.05 eV for each iodine, and by up to 0.3 eV (10 to 17%) in SnI4.", "Some of these results are doubtful; see the notes after them."], "ionisation": {"vertical_ionisation_energy": {"eV": {"ωB97M-V": 7.84, "PBE0-D3(BJ)": 7.81, "r²SCAN-D4": 7.85, "B2GP-PLYP-D3(BJ)": 7.73, "CCSD(T)": 7.75}, "agreement": "They agree on its sign, and span 0.12 eV (2% of ωB97M-V's).", "of_which_eV": {"spin–orbit": 0.0}}, "adiabatic_ionisation_energy": {"eV": {"ωB97M-V": 7.64, "PBE0-D3(BJ)": 7.57, "r²SCAN-D4": 7.6, "B2GP-PLYP-D3(BJ)": 7.54, "CCSD(T)": 7.61}, "agreement": "They agree on its sign, and span 0.10 eV (1% of ωB97M-V's).", "of_which_eV": {"zero-point": 0.01, "spin–orbit": -0.02}}, "the_ion's_relaxation_from_the_neutral's_structure_in_ωB97M-V_eV": -0.19, "the_orbital_that_is_emptied_in_ωB97M-V": {"percent_on": {"Hf 5d": 65, "Hf 6s": 27, "beyond the free atoms' filled and partly filled shells": 8}, "rms_radius_Å": 1.6, "without_that_electron_it_is_a": "singlet"}}, "attachment": {"vertical_electron_affinity": {"eV": {"ωB97M-V": 1.32, "PBE0-D3(BJ)": 1.19, "r²SCAN-D4": 1.1, "B2GP-PLYP-D3(BJ)": 1.3, "CCSD(T)": 1.39}, "agreement": "They agree on its sign, and span 0.29 eV (22% of ωB97M-V's).", "of_which_eV": {"spin–orbit": 0.02}}, "adiabatic_electron_affinity": {"eV": {"ωB97M-V": 1.38, "PBE0-D3(BJ)": 1.23, "r²SCAN-D4": 1.13, "B2GP-PLYP-D3(BJ)": 1.35, "CCSD(T)": 1.48}, "agreement": "They agree on its sign, and span 0.35 eV (25% of ωB97M-V's).", "of_which_eV": {"zero-point": 0.01, "spin–orbit": 0.02}}, "anion's_vertical_detachment_energy": {"eV": {"ωB97M-V": 1.46, "PBE0-D3(BJ)": 1.32, "r²SCAN-D4": 1.23, "B2GP-PLYP-D3(BJ)": 1.42, "CCSD(T)": 1.53}, "agreement": "They agree on its sign, and span 0.30 eV (21% of ωB97M-V's).", "of_which_eV": {"spin–orbit": 0.03}}, "the_ion's_relaxation_from_the_neutral's_structure_in_ωB97M-V_eV": -0.06, "the_extra_electron's_orbital_in_the_relaxed_anion_in_ωB97M-V": {"percent_on": {"Hf 5d": 56, "Hf 6s": 38, "beyond the free atoms' filled and partly filled shells": 6}, "rms_radius_Å": 2.0, "without_that_electron_it_is_a": "doublet"}}, "breaking": {"a_threshold_is": "The least energy that an electron has to bring, for two parts at rest in their lowest forms. An ion can appear later than that, since no barrier or rate of breaking is calculated, and attachment happens only at the molecule's resonances, which aren't calculated either. A negative threshold means that the step gives out energy. To break a bond into neutrals or an ion pair, an electron usually has to excite the molecule first, which can take several eV more than the energy given. Only the breaks that are listed were calculated, and another, such as one within a ligand or the loss of H2 or HX, may need less.", "breaks": [{"parts": [{"species": "HfClI", "name": "chloroiodohafnium", "spins": {"HfClI": "singlet"}, "notes": ["Its ions weren't calculated here."]}, {"species": "Cl", "name": "chlorine atom", "spins": {"Cl": "doublet", "Cl⁺": "triplet", "Cl⁻": "singlet"}, "in_ωB97M-V_eV": {"adiabatic ionisation energy": 12.99, "adiabatic electron affinity": 3.59}}], "thresholds": [{"bond dissociation energy at 0 K": "HfCl2I → HfClI + Cl", "eV": {"ωB97M-V": 5.07, "PBE0-D3(BJ)": 5.24, "r²SCAN-D4": 5.42, "B2GP-PLYP-D3(BJ)": 5.22, "CCSD(T)": 5.13}, "agreement": "They agree on its sign, and span 0.35 eV (7% of ωB97M-V's).", "of_which_eV": {"zero-point": -0.04, "spin–orbit": -0.09}}, {"dissociative ionisation": "e⁻ + HfCl2I → HfClI + Cl⁺ + 2 e⁻", "eV": {"ωB97M-V": 18.05, "PBE0-D3(BJ)": 18.22, "r²SCAN-D4": 18.45, "B2GP-PLYP-D3(BJ)": 18.1, "CCSD(T)": 18.03}, "agreement": "They agree on its sign, and span 0.42 eV (2% of ωB97M-V's).", "of_which_eV": {"zero-point": -0.04, "spin–orbit": -0.06}, "dissociation_energy_of_HfCl2I⁺_into_these_in_ωB97M-V_eV": 10.41}, {"dissociative attachment": "e⁻ + HfCl2I → HfClI + Cl⁻", "eV": {"ωB97M-V": 1.48, "PBE0-D3(BJ)": 1.72, "r²SCAN-D4": 1.85, "B2GP-PLYP-D3(BJ)": 1.71, "CCSD(T)": 1.61}, "agreement": "They agree on its sign, and span 0.37 eV (25% of ωB97M-V's).", "of_which_eV": {"zero-point": -0.04, "spin–orbit": -0.05}, "dissociation_energy_of_HfCl2I⁻_into_these_in_ωB97M-V_eV": 2.86}]}, {"parts": [{"species": "HfCl2", "name": "hafnium dichloride", "spins": {"HfCl2": "singlet", "HfCl2⁺": "doublet", "HfCl2⁻": "doublet"}, "in_ωB97M-V_eV": {"adiabatic ionisation energy": 7.66, "adiabatic electron affinity": 1.25}}, {"species": "I", "name": "iodine atom", "spins": {"I": "doublet", "I⁺": "triplet", "I⁻": "singlet"}, "in_ωB97M-V_eV": {"adiabatic ionisation energy": 10.32, "adiabatic electron affinity": 2.92}}], "thresholds": [{"bond dissociation energy at 0 K": "HfCl2I → HfCl2 + I", "eV": {"ωB97M-V": 3.42, "PBE0-D3(BJ)": 3.76, "r²SCAN-D4": 3.88, "B2GP-PLYP-D3(BJ)": 3.79, "CCSD(T)": 3.56}, "agreement": "They agree on its sign, and span 0.46 eV (13% of ωB97M-V's).", "of_which_eV": {"zero-point": -0.02, "spin–orbit": -0.32}}, {"dissociative ionisation": "e⁻ + HfCl2I → HfCl2⁺ + I + 2 e⁻", "eV": {"ωB97M-V": 11.09, "PBE0-D3(BJ)": 11.16, "r²SCAN-D4": 11.23, "B2GP-PLYP-D3(BJ)": 11.25, "CCSD(T)": 11.17}, "agreement": "They agree on its sign, and span 0.16 eV (1% of ωB97M-V's).", "of_which_eV": {"zero-point": -0.01, "spin–orbit": -0.28}, "dissociation_energy_of_HfCl2I⁺_into_these_in_ωB97M-V_eV": 3.45}, {"dissociative ionisation": "e⁻ + HfCl2I → HfCl2 + I⁺ + 2 e⁻", "eV": {"ωB97M-V": 13.75, "PBE0-D3(BJ)": 14.12, "r²SCAN-D4": 14.27, "B2GP-PLYP-D3(BJ)": 14.06, "CCSD(T)": 13.81}, "agreement": "They agree on its sign, and span 0.52 eV (4% of ωB97M-V's).", "of_which_eV": {"zero-point": -0.02, "spin–orbit": -0.53}, "dissociation_energy_of_HfCl2I⁺_into_these_in_ωB97M-V_eV": 6.11}, {"dissociative attachment": "e⁻ + HfCl2I → HfCl2⁻ + I", "eV": {"ωB97M-V": 2.17, "PBE0-D3(BJ)": 2.48, "r²SCAN-D4": 2.65, "B2GP-PLYP-D3(BJ)": 2.44, "CCSD(T)": 2.21}, "agreement": "They agree on its sign, and span 0.48 eV (22% of ωB97M-V's).", "of_which_eV": {"zero-point": -0.03, "spin–orbit": -0.37}, "dissociation_energy_of_HfCl2I⁻_into_these_in_ωB97M-V_eV": 3.55}, {"dissociative attachment": "e⁻ + HfCl2I → HfCl2 + I⁻", "eV": {"ωB97M-V": 0.5, "PBE0-D3(BJ)": 0.79, "r²SCAN-D4": 0.88, "B2GP-PLYP-D3(BJ)": 0.87, "CCSD(T)": 0.62}, "agreement": "They agree on its sign, and span 0.38 eV (76% of ωB97M-V's).", "of_which_eV": {"zero-point": -0.02, "spin–orbit": -0.01}, "dissociation_energy_of_HfCl2I⁻_into_these_in_ωB97M-V_eV": 1.88}, {"ion pair": "e⁻ + HfCl2I → HfCl2⁺ + I⁻ + e⁻", "eV": {"ωB97M-V": 8.16, "PBE0-D3(BJ)": 8.19, "r²SCAN-D4": 8.22, "B2GP-PLYP-D3(BJ)": 8.34, "CCSD(T)": 8.23}, "agreement": "They agree on its sign, and span 0.18 eV (2% of ωB97M-V's).", "of_which_eV": {"zero-point": -0.01, "spin–orbit": 0.03}}]}], "notes": ["Some or all of the channels that give an ion of HfClI are missing here, and they may need much less than those given."]}, "structures": [{"species": "HfCl2I", "spin": "doublet", "⟨S²⟩_in_ωB97M-V": 0.75, "in_ωB97X-D3(BJ)": {"parts": [{"part": "Hf", "count": 1, "Hirshfeld_charge_e": 0.5, "Hirshfeld_spin": 0.95}, {"part": "Cl", "count": 2, "distances_Å": {"Hf–Cl": 2.324}, "Hirshfeld_charge_e": -0.19, "Hirshfeld_spin": 0.02}, {"part": "I", "count": 1, "distances_Å": {"Hf–I": 2.657}, "Hirshfeld_charge_e": -0.13, "Hirshfeld_spin": 0.02}], "angles_degrees": {"Cl–Hf–Cl": [119], "Cl–Hf–I": [120]}, "zero_point_energy_eV": 0.073, "harmonic_wavenumbers_cm⁻¹": "46 60 83 216 382 394", "atoms_Å": "Hf 0.000 0.000 0.000; Cl 0.519 -2.262 0.117; Cl -2.116 0.654 -0.704; I 1.807 1.827 0.678"}}, {"species": "HfCl2I⁺", "spin": "singlet", "spins_relaxed": ["singlet", "triplet"], "starts_relaxed": {"by the learned potential": 40, "by DFT": 10}, "in_ωB97X-D3(BJ)": {"parts": [{"part": "Hf", "count": 1, "Hirshfeld_charge_e": 0.96}, {"part": "Cl", "count": 2, "distances_Å": {"Hf–Cl": 2.256}, "Hirshfeld_charge_e": -0.04}, {"part": "I", "count": 1, "distances_Å": {"Hf–I": 2.577}, "Hirshfeld_charge_e": 0.11}], "angles_degrees": {"Cl–Hf–Cl": [112], "Cl–Hf–I": [111]}, "zero_point_energy_eV": 0.087, "harmonic_wavenumbers_cm⁻¹": "63 82 104 255 443 448", "atoms_Å": "Hf 0.000 0.000 0.000; Cl 0.732 -2.058 -0.568; Cl -1.718 0.662 -1.304; I 1.919 1.718 -0.037"}}, {"species": "HfCl2I⁻", "spin": "singlet", "spins_relaxed": ["singlet", "triplet"], "electronic_energies_of_other_low_spins_over_this_one_eV": {"triplet": {"ωB97M-V": 0.3, "PBE0-D3(BJ)": 0.11, "r²SCAN-D4": 0.03, "B2GP-PLYP-D3(BJ)": 0.36}}, "starts_relaxed": {"by the learned potential": 40, "by DFT": 16}, "in_ωB97X-D3(BJ)": {"parts": [{"part": "Hf", "count": 1, "Hirshfeld_charge_e": -0.04}, {"part": "Cl", "count": 2, "distances_Å": {"Hf–Cl": 2.376}, "Hirshfeld_charge_e": -0.32}, {"part": "I", "count": 1, "distances_Å": {"Hf–I": 2.727}, "Hirshfeld_charge_e": -0.33}], "angles_degrees": {"Cl–Hf–Cl": [116], "Cl–Hf–I": [121, 123]}, "zero_point_energy_eV": 0.06, "harmonic_wavenumbers_cm⁻¹": "26 53 64 173 325 329", "atoms_Å": "Hf 0.000 0.000 0.000; Cl 0.462 -2.328 0.117; Cl -2.199 0.597 -0.671; I 1.851 1.906 0.614"}}], "notes_on_the_results": {"doubts": ["The spin–orbit shift, which is only rough for a transition metal's ions, is 0.53 eV for e⁻ + HfCl2I → HfCl2 + I⁺ + 2 e⁻ (and over 0.3 eV for 2 more thresholds).", "In ωB97M-V, HfClI is a mixture of spins (⟨S²⟩ is 0.21, against 0.00 for a pure singlet), and no energy is corrected for that.", "In the reference determinant of CCSD(T), HfCl2 is a mixture of spins (⟨S²⟩ is 0.51, against 0.00 for a pure singlet), which makes CCSD(T) and B2GP-PLYP-D3(BJ) less sure."]}, "run_times": ["ωB97X-D3(BJ) relaxations of a neutral species, with its vibrations, and its single points in four functionals and with spin–orbit coupling, and its ions at that structure, its Hartree–Fock orbitals and its dipole in small fields, in PySCF (4 atoms): 417 s on 8 vCPUs (Intel Xeon).", "CCSD(T) in a quadruple-zeta basis, in PySCF, 6 runs (4 atoms): 150 to 508 s each on 16 vCPUs (AMD EPYC, Intel Xeon).", "search over the ions' shapes, conformers and spins, with the learned potential OrbMol-v2, 2 runs (3 to 4 atoms): 21 to 28 s each on 4 vCPUs (AMD EPYC).", "ωB97X-D3(BJ) relaxations of a cation, with its vibrations, and its single points in four functionals and with spin–orbit coupling, in PySCF (4 atoms): 491 s on 8 vCPUs (AMD EPYC).", "ωB97X-D3(BJ) relaxations of an anion, with its vibrations, and its single points in four functionals and with spin–orbit coupling, in PySCF (4 atoms): 666 s on 8 vCPUs (AMD EPYC).", "search over shapes, conformers and spins, with the learned potential OrbMol-v2 (3 atoms): 15 s on 4 vCPUs (AMD EPYC).", "ωB97X-D3(BJ) relaxations of a neutral species, with its vibrations, and its single points in four functionals and with spin–orbit coupling, in PySCF (3 atoms): 704 s on 4 vCPUs (AMD EPYC).", "CCSD(T) in a quadruple-zeta basis, in PySCF, 4 runs (3 atoms): 225 to 742 s each on 8 vCPUs (AMD EPYC).", "ωB97X-D3(BJ) relaxations of a neutral species, with its vibrations, and its single points in four functionals and with spin–orbit coupling, and its ions at that structure, its Hartree–Fock orbitals and its dipole in small fields, in PySCF, 3 runs (1 to 3 atoms): 20 to 482 s each on 4 vCPUs (AMD EPYC).", "CCSD(T) in a quadruple-zeta basis, in PySCF, 6 runs (1 atoms): 6 to 45 s each on 4 vCPUs (AMD EPYC).", "ωB97X-D3(BJ) relaxations of a cation, with its vibrations, and its single points in four functionals and with spin–orbit coupling, in PySCF, 3 runs (1 to 3 atoms): 14 to 264 s each on 4 vCPUs (AMD EPYC).", "ωB97X-D3(BJ) relaxations of an anion, with its vibrations, and its single points in four functionals and with spin–orbit coupling, in PySCF, 3 runs (1 to 3 atoms): 13 to 387 s each on 4 vCPUs (AMD EPYC)."]}